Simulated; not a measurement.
{"formula": "C30H10Eu4O26", "space_group": "P-1", "property": "magnetic ordering temperature, exchange couplings and magnons", "method": {"name": "r²SCAN+U (U = 5.4 eV on Eu) linear response, with a classical Monte Carlo", "program": "The DFT code and UppASD 6.0.2", "known_error": "Our tests had too few crystals with such spins to give its error."}, "notes": ["These values belong to the calculated collinear order, which may well not be the real one, and another order would have others.", "The spins are turned slightly, with all the electrons free to relax, and the energy is mapped on E = −Σ J e·e over pairs of unit vectors, so a positive J favours parallel spins.", "The response is on a k-mesh of 36 points, with 712 empty bands and a smearing of 0.05 eV.", "The Curie–Weiss temperature is much rougher than an ordering temperature, and can have the wrong sign where couplings compete.", "With the same couplings, quantum spins S would have mean-field and Curie–Weiss temperatures (S + 1)/S times as large as these classical ones.", "The model leaves out the spins' dipolar energy, which matters where they order at a few kelvin.", "With a U the couplings and magnons may still be too strong. Classical spins order too low, which can hide that in the temperature.", "An element's sites are numbered as they come in the structure.", "The remaining notes are on the crystal's structure and ground state.", "r²SCAN puts Eu's filled 4f levels too high, which narrows the gap of a compound of divalent Eu or closes it, and its volume can be 5% too small. It also binds trivalent Eu too weakly, by about 0.6 eV for each Eu atom beyond its usual error, in our test against measurement.", "Beside the open 4f shell of trivalent Ce, Eu or Yb, the gap in r²SCAN+rVV10 usually opens at the 4f levels, and was 4 to 8 times too narrow in our tests on five oxides.", "r²SCAN+rVV10 can choose the wrong magnetic order, or give one to a crystal that really has none."], "caution": "Some of these results are doubtful; see the notes after them.", "values": {"curie_temperature_K": null}, "structure": {"cell": {"a": 7.444, "b": 10.309, "c": 11.467, "alpha": 111.25, "beta": 92.76, "gamma": 111}, "sites": [["Eu", "2i", 0.1986, 0.4144, 0.4403], ["Eu", "2i", 0.2442, 0.1008, 0.1352], ["H", "2i", 0.0891, 0.9335, 0.7458], ["H", "2i", 0.1647, 0.8358, 0.7943], ["H", "2i", 0.1632, 0.3337, 0.7542], ["H", "2i", 0.1713, 0.9927, 0.4473], ["H", "2i", 0.3412, 0.7008, 0.2038], ["C", "2i", 0.0704, 0.1932, 0.9108], ["C", "2i", 0.1434, 0.7597, 0.4973], ["C", "2i", 0.1743, 0.3599, 0.9488], ["C", "2i", 0.2095, 0.4139, 0.8535], ["C", "2i", 0.1998, 0.4267, 0.1903], ["C", "2i", 0.2248, 0.4652, 0.0767], ["C", "2i", 0.2995, 0.5688, 0.8818], ["C", "2i", 0.3077, 0.6198, 0.1052], ["C", "2i", 0.3159, 0.9956, 0.4697], ["C", "2i", 0.3277, 0.6179, 0.7734], ["C", "2i", 0.3307, 0.8757, 0.4927], ["C", "2i", 0.3511, 0.6732, 0.01], ["C", "2i", 0.4358, 0.24, 0.4574], ["C", "2i", 0.4526, 0.8436, 0.0592], ["C", "2i", 0.4816, 0.1196, 0.4774], ["O", "2i", -0.015, 0.8968, 0.2039], ["O", "2i", 0.0097, 0.2168, 0.5106], ["O", "2i", 0.0301, 0.1441, -0.0005], ["O", "2i", 0.0479, 0.8358, 0.7523], ["O", "2i", 0.093, 0.4703, 0.2614], ["O", "2i", 0.1413, 0.6467, 0.5197], ["O", "2i", 0.2751, 0.5167, 0.6625], ["O", "2i", 0.2998, 0.1974, 0.364], ["O", "2i", 0.3038, 0.3633, 0.2196], ["O", "2i", 0.3739, 0.096, 0.9543], ["O", "2i", 0.363, 0.9167, 0.1242], ["O", "2i", 0.4035, 0.7598, 0.8], ["O", "2i", 0.4904, 0.6238, 0.4626]], "relaxed_in": "r²SCAN+rVV10", "starting_structure": "a measured one from the Crystallography Open Database"}, "ground_state": {"method": "r²SCAN+rVV10", "program": "dft", "energy_above_hull_meV_per_atom": 142, "magnetic_order": "ferromagnetic", "kind_of_order_is_decided_in_this_method": false}, "notes_on_the_results": {"notes": ["None of the figures below is given as a value, since its Eu has the moment of the trivalent ion, whose real orbital moment cancels its spin, so that the real crystal may lack the model's spins on Eu.", "In this calculation it is an insulator. Its spins are Eu1 6.00 and Eu2 6.00 μB, with what they induce around them.", "The chief couplings in meV, each with the first atom's number of such neighbours: Eu1–Eu2 +0.16 (1 at 3.94 Å), +0.03 (1 at 5.61 Å); Eu2–Eu2 +0.05 (1 at 4.00 Å), −0.06 (1 at 5.53 Å); Eu1–Eu1 +0.06 (1 at 4.01 Å), −0.01 (1 at 4.14 Å).", "All of one atom's couplings add up to: Eu1 +0.24, Eu2 +0.18 meV. The model fades them out between 7 and 14 Å, and each sum is of the faded ones, though the chief couplings are given whole.", "Cooled in UppASD, the model ends in a spiral or canted state, 0.02 meV per spin below this order. That gain is 13.7% of the cooled state's energy. In that state the Eu2–Eu2 pairs at 4.00 Å that are parallel in this order have a mean cosine of +0.65, and the Eu2–Eu2 pairs at 5.53 Å that are parallel in this order have a mean cosine of −0.76.", "In a classical Monte Carlo (UppASD) the cooled state orders at 0.15 K, against 0.94 K in mean field. That state isn't the collinear order that was calculated. Couplings from small turns may not hold so far from the calculated order, so they suggest only that turning some spins would lower it. In one direction its order has next to no stiffness, since its layers or chains are hardly coupled or since couplings cancel, and a lone layer or chain of such spins never quite orders. So the Monte Carlo's figure is only an estimate: the temperature at which the order spreads across the finite sample that was simulated, or across one of its layers. Whether and where the real crystal orders would depend on its anisotropy and on quantum fluctuations, which are left out. The Curie–Weiss temperature is +0.80 K for these classical spins.", "In our tests this response put near neighbours' couplings up to about 4 meV too far in favour of the order that it started from. With couplings as weak as these, that can decide whether the order is stable, and raise its temperature and its magnons' energies and speeds.", "The remaining notes are on the crystal's structure and ground state.", "Its Eu has a moment of about 6 μB, which marks it as trivalent, or nearly so. The real trivalent ion has no moment in its ground state, since its orbital moment, which is left out here, cancels its spin. r²SCAN+rVV10 also puts its one empty majority-spin 4f level at or just above the Fermi level, which closes any real gap or makes it far too narrow.", "The magnetic order is undecided, since the lowest states are too close to rank with confidence.", "The gap depends on the order: in r²SCAN+rVV10 and on the same k-points, another state, with opposed spins and no net moment, has a gap that is 0.05 eV wider."]}, "run_times": {"this_property": ["r²SCAN+U single point (70 atoms, 24 k-points, spin-polarised, light settings): 27 s on 16 vCPUs (AMD EPYC).", "r²SCAN+U single point with exchange couplings (70 atoms, 36 k-points, spin-polarised): 31 min on 32 vCPUs (Intel Xeon).", "UppASD, classical Heisenberg Monte Carlo temperature scan with the model's ground state (4 spins and 125 couplings per cell, supercells of some thousands of spins): 34 s on 16 vCPUs (AMD EPYC).", "Together these used 17 vCPU-hours."]}}